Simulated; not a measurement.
{"formula": "Gd2SbI2", "space_group": "P-3m1", "property": "relaxed structure and formation energy", "method": {"name": "r²SCAN+rVV10", "program": "dft", "known_error": "On layered crystals in our tests, it missed measured formation enthalpies by 0.08 eV per atom and volumes by 1.9% on average. Its competing phases and elements may have used any of our builds. Put on one zero, their energies agreed within 0.13 meV per atom in nine of ten, but about one magnetic run in fifty ended in another state."}, "notes": ["A learned potential took the relaxation's first steps, and DFT finished it. No distortion of lower symmetry was looked for, except any that an order of spins or orbitals brings, so the crystal may be unstable against one.", "The values with spin–orbit coupling rest on a further run, with no atom moved and the spins started along c. All the others leave it out.", "The hull is built from a list of measured and predicted phases of these elements, in the same method. Most of those were relaxed by a learned potential and then loosely by DFT, which in a few left the potential's cell as it was.", "The states at the Fermi level are averaged over about 0.1 eV.", "Our list of phases has no other structure of this formula, so none was compared.", "Without a U, r²SCAN+rVV10 can turn an insulating oxide or halide with moments into a metal."], "caution": "Some of these results are doubtful; see the notes after them.", "structure": {"cell": {"a": 4.344, "c": 10.757}, "sites": [["Gd", "2d", "1/3", "2/3", 0.1597], ["Sb", "1a", 0, 0, 0], ["I", "2d", "1/3", "2/3", 0.659]], "relaxed_in": "r²SCAN+rVV10", "before_relaxation": {"source": "a calculated one from the Alexandria database", "space_group": "P-3m1", "cell": {"a": 4.406, "c": 11.33}, "sites": [["Gd", "2d", "1/3", "2/3", 0.1522], ["Sb", "1a", 0, 0, 0], ["I", "2d", "1/3", "2/3", 0.6758]]}}, "values": {"formation_energy_eV_per_atom": -1.482, "energy_above_hull_meV_per_atom": 0, "cohesive_energy_eV_per_atom": 4.34, "band_gap_eV": 0.0, "states_at_fermi_level_per_eV_per_atom": 0.35, "unenhanced_sommerfeld_coefficient_mJ_per_K2_per_mol_of_atoms": 0.82, "density_g_per_cm3": 6.52, "volume_Å3_per_atom": 35.16, "magnetic_order": "antiferromagnetic", "kind_of_order_is_decided_in_this_method": true, "net_moment_μB_per_formula_unit": 0.0, "formation_energy_with_spin_orbit_eV_per_atom": -1.472, "band_gap_with_spin_orbit_eV": 0.0, "states_at_fermi_level_with_spin_orbit_per_eV_per_atom": 0.35, "dimensions_of_bonding": 2, "is_polar": false, "nearest_neighbours_Å": {"Gd–Sb": 3.04, "Gd–I": 3.18}, "neighbours": {"Gd": "3 Sb at 3.04 Å and 3 I at 3.18 Å", "Sb": "6 Gd at 3.04 Å [octahedron]", "I": "3 Gd at 3.18 Å"}, "lowest_mixture_of_other_formulas": [{"formula": "GdI2", "space_group": "R3m", "share_of_atoms": 0.6, "formation_energy_eV_per_atom": -1.533, "structure_is_from": "Alexandria"}, {"formula": "GdSb", "space_group": "Fm-3m", "share_of_atoms": 0.4, "formation_energy_eV_per_atom": -1.355, "structure_is_from": "the Materials Project"}], "energy_above_that_mixture_meV_per_atom": -20}, "notes_on_the_results": {"notes": ["Through its 3 I, Gd shares corners with 6 Gd (Gd–I–Gd 86°). That count leaves out Sb.", "The strongest bonds, judged by their lengths, form layers, and the shortest contact between those is I–I at 4.24 Å.", "The formation energy is relative to ferromagnetic hcp Gd, rhombohedral Sb and solid I₂.", "The relaxed crystal is itself among the listed phases, one built by analogy with a form of La₂SbI₂.", "r²SCAN+rVV10 can choose the wrong magnetic order in a metal."]}, "run_times": {"relaxation_and_ground_state": ["The learned potential PET-OMat, first guess at the structure, which DFT may not use (5 atoms): 7 s on 4 vCPUs (AMD EPYC).", "r²SCAN+rVV10 single point, 5 runs (5 atoms, spin-polarised): from 15 s (324 k-points, light settings) to 28 s (243 k-points, light settings) on 4 vCPUs (Intel Xeon), summing to 1.7 min.", "r²SCAN+rVV10 single point, 6 runs (10 atoms, spin-polarised, light settings): from 4 s (162 k-points) to 21 s (200 k-points) on 16 vCPUs, summing to 61 s.", "r²SCAN+rVV10 relaxation, 4 runs (5 atoms, spin-polarised): from 4 s (243 k-points, 2 steps) to 36 s (576 k-points, 5 steps) on 16 vCPUs, summing to 86 s.", "r²SCAN+rVV10 single point with band energies (5 atoms, 576 k-points, bands at 139 k-points, spin-polarised): 13 s on 16 vCPUs (AMD EPYC).", "r²SCAN+rVV10 single point with density of states (5 atoms, 144 k-points, 1,152-point k-mesh for the density of states, spin-polarised): 30 s on 16 vCPUs (Intel Xeon).", "r²SCAN+rVV10+SOC single point with density of states (5 atoms, 144 k-points, 1,152-point k-mesh for the density of states): 48 s on 16 vCPUs (Intel Xeon).", "Together these used 71 vCPU-minutes."]}}